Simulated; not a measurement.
{"formula": "Rb3K2AgBr6", "space_group": "C2/m", "property": "band gap", "method": {"name": "HSE06, without phonons or spin–orbit coupling, but for the values that name the coupling", "program": "dft"}, "notes": ["Coordinates of k are in the reciprocal axes of the conventional cell."], "values": {"band_gap_eV": 4.36, "gap_type": "indirect", "valence_top_at": "zone-boundary point k = (0, 0, 0.5)", "conduction_bottom_at": "Γ", "least_direct_gap_eV": 4.4, "least_direct_gap_at": "Γ", "band_gap_with_spin_orbit_eV": 4.33}, "structure": {"cell": {"a": 7.987, "b": 13.824, "c": 8.039, "beta": 109.45}, "sites": [["Rb", "2a", 0, 0, 0], ["Rb", "4g", 0, 0.3277, 0], ["K", "4h", 0, 0.165, 0.5], ["Ag", "2d", 0, 0.5, 0.5], ["Br", "4i", 0.2659, 0, 0.7268], ["Br", "8j", 0.2286, 0.3446, 0.7216]], "relaxed_in": "r²SCAN+rVV10", "starting_structure": "a calculated one from the Alexandria database"}, "ground_state": {"method": "r²SCAN+rVV10", "program": "dft", "energy_above_hull_meV_per_atom": 42, "band_gap_eV": 3.49, "magnetic_order": "none"}, "notes_on_the_results": {"notes": ["The gap with spin–orbit coupling is HSE06's, less the 0.03 eV that the coupling takes from the gap in r²SCAN on this structure."], "on_the_method": {"known_error": "In our tests on ten ionic halides to which it gave 4 to 6 eV, HSE06 was 1.1 to 2.6 eV narrower than the measured band gap."}}, "run_times": {"this_property": ["HSE06 single point with band energies (12 atoms, 18 k-points, bands at 5 k-points): 24 s on 16 vCPUs (Intel Xeon).", "r²SCAN single point, 2 runs (12 atoms): 10 s (3×3×3 k-mesh) and 24 s (96 k-points) on 4 vCPUs (Intel Xeon).", "r²SCAN single point with band energies, 2 runs (12 atoms, 3×3×3 k-mesh): 9 s (bands at 41 k-points) and 14 s (bands at 81 k-points) on 16 vCPUs (Intel Xeon).", "r²SCAN+SOC single point with band energies (12 atoms, 3×3×3 k-mesh, with a search for the band edges over many further k-points): 6 s on 16 vCPUs (AMD EPYC).", "Together these used 16 vCPU-minutes.", "Of these, the runs added for a study of the band edges with spin–orbit coupling (methods run: r²SCAN, r²SCAN+SOC) used 10 vCPU-minutes.", "A calculation may also rest on runs that weren't added for it."]}}